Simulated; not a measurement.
{"formula": "Ag4Au4Ge", "space_group": "I4/mmm", "property": "orbital make-up of the electronic states", "method": {"name": "r²SCAN, with Löwdin's projections of the states", "program": "our DFT code", "known_error": "In our tests on 61 crystals, our DFT code and VASP agreed within 0.05 eV on a centre and 1 point on a share nine times in ten, but another choice of orbitals often changes a share by 10 to 60% of itself, and typically moves a centre by 0.1 eV, or by 0.3 for an early metal's d and 0.7 for a metal's p."}, "notes": ["Our DFT code projects the states on free atoms' orbitals, made orthogonal by Löwdin's method, and our own script averages over energy, so counts and shares are approximate.", "A shell's centre is the mean energy of the middle 80% of its filled states, over all its element's atoms, and its marks are the means around their 10% and 90% points. Its count includes its share of the bonds, so a formally empty shell has one too.", "Energies are from the Fermi level, and states are counted down to −12 eV, or −17 for Ge 4s and Ge 4p. A shell may have gaps between its marks, so its centre is a mean and needn't be a level. Weight in a distant band can pull a mark far out, and the centre too.", "Densities of states are of both spins, and are converged to about 5%, except beside narrow peaks and in dips. Those at the Fermi level are averaged over about 0.1 eV, so beside a steep edge they take in its tail.", "These states are calculated without spin–orbit coupling, which would split Au 5d."], "caution": "Some of these results are doubtful; see the notes after them.", "values": {"filled_shells": {"Ag 4d": {"electrons_per_atom": 9.8, "centre_eV": -4.79, "lower_mark_eV": -6.3, "upper_mark_eV": -3.2}, "Au 5d": {"electrons_per_atom": 9.8, "centre_eV": -4.38, "lower_mark_eV": -6.3, "upper_mark_eV": -2.7}, "Ge 4s": {"electrons_per_atom": 1.8, "centre_eV": -8.27, "lower_mark_eV": -10.3, "upper_mark_eV": -1.7}, "Ge 4p": {"electrons_per_atom": 3.1, "centre_eV": -3.64, "lower_mark_eV": -6.7, "upper_mark_eV": -0.5}}, "states_at_the_fermi_level_per_eV_per_atom": 0.26, "mean_states_per_eV_per_atom_in_ranges_from_the_fermi_level": {"−1.5 to 0 eV": 0.29, "−0.3 to 0 eV": 0.28, "0 to 0.3 eV": 0.28, "0 to 1.5 eV": 0.27}, "shares_at_the_fermi_level_percent": {"Ge 4p": 24, "Au 5d": 13, "Ag 4d": 8, "Ge 4s": 3, "the rest": 51}, "states_at_the_fermi_level_per_eV_per_atom_of_its_element": {"Ag 4d": 0.049, "Au 5d": 0.077, "Ge 4s": 0.08, "Ge 4p": 0.57}}, "structure": {"cell": {"a": 8.637, "c": 4.206}, "sites": [["Ag", "8h", 0.3337, 0.3337, 0], ["Au", "8i", 0.3302, 0, 0], ["Ge", "2a", 0, 0, 0]], "relaxed_in": "r²SCAN", "starting_structure": "a calculated one from the Alexandria database"}, "ground_state": {"method": "r²SCAN", "program": "our DFT code", "energy_above_hull_meV_per_atom": 87, "magnetic_order": "none"}, "notes_on_the_results": {"notes": ["Within 1.5 eV of the Fermi level the density of states, per eV and atom and averaged over about 0.1 eV, is highest (0.35) at −0.95 eV. Within 1.5 eV of the Fermi level it is lowest (0.23) at +1.40 eV.", "The rest of the states lies in shells that aren't named, such as most elements' outer s, or in no orbital, as between the atoms. At the Fermi level it is so large that the named shells are a poor description. Most metals' empty p shells aren't projected on, so their neighbours' counts and shares take in part of that weight."]}, "run_times": {"this_property": ["Our DFT code, r²SCAN single point with density of states (9 atoms, 9×9×9 k-mesh, 17×17×17 k-mesh for the density of states): 37 s on 16 vCPUs (AMD EPYC)."]}}